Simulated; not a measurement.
{"formula": "HfTi5Fe4", "space_group": "P4/mmm", "property": "orbital make-up of the electronic states", "method": {"name": "r²SCAN, with Löwdin's projections of the states", "program": "our DFT code", "known_error": "In our tests on 61 crystals, our DFT code and VASP agreed within 0.05 eV on a centre and 1 point on a share nine times in ten, but another choice of orbitals often changes a share by 10 to 60% of itself, and typically moves a centre by 0.1 eV, or by 0.3 for an early metal's d and 0.7 for a metal's p."}, "notes": ["Our DFT code projects the states on free atoms' orbitals, made orthogonal by Löwdin's method, and our own script averages over energy, so counts and shares are approximate.", "A shell's centre is the mean energy of the middle 80% of its filled states, over all its element's atoms, and its marks are the means around their 10% and 90% points. Its count includes its share of the bonds, so a formally empty shell has one too.", "Energies are from the Fermi level, and states are counted down to −12 eV, or −17 for Hf 5d and Ti 3d. A shell may have gaps between its marks, so its centre is a mean and needn't be a level. Weight in a distant band can pull a mark far out, and the centre too.", "Densities of states are of both spins, and are converged to about 5%, except beside narrow peaks and in dips. Those at the Fermi level are averaged over about 0.1 eV, so beside a steep edge they take in its tail.", "The rest of the states lies in shells that aren't named, such as most elements' outer s, or in no orbital, as between the atoms. Most metals' empty p shells aren't projected on, so their neighbours' counts and shares take in part of that weight.", "These states are calculated without spin–orbit coupling, which would split Hf 5d.", "The remaining notes are on the crystal's structure and ground state.", "r²SCAN puts the magnetic metals Cr, Fe and Co too low in energy beside many of their compounds, so one that has been made can seem unstable, most of all where that element is among its competing phases."], "caution": "The crystal's structure or ground state is in some doubt; see the notes after the results.", "values": {"filled_shells": {"Hf 5d": {"electrons_per_atom": 3.4, "centre_eV": -1.41, "lower_mark_eV": -3.2, "upper_mark_eV": -0.2}, "Ti 3d": {"electrons_per_atom": 2.9, "centre_eV": -2.14, "lower_mark_eV": -3.7, "upper_mark_eV": -0.6}, "Fe 3d": {"electrons_per_atom": 7.0, "centre_eV": -1.96, "lower_mark_eV": -3.2, "upper_mark_eV": -1.1}}, "states_at_the_fermi_level_per_eV_per_atom": 0.53, "mean_states_per_eV_per_atom_in_ranges_from_the_fermi_level": {"−1.5 to 0 eV": 1.12, "−0.3 to 0 eV": 0.66, "0 to 0.3 eV": 0.44, "0 to 1.5 eV": 1.25}, "shares_at_the_fermi_level_percent": {"Ti 3d": 52, "Hf 5d": 17, "Fe 3d": 16, "the rest": 15}, "states_at_the_fermi_level_per_eV_per_atom_of_its_element": {"Hf 5d": 0.92, "Ti 3d": 0.55, "Fe 3d": 0.21}}, "structure": {"cell": {"a": 2.962, "c": 15.951}, "sites": [["Hf", "1a", 0, 0, 0], ["Ti", "1d", 0.5, 0.5, 0.5], ["Ti", "2h", 0.5, 0.5, 0.1328], ["Ti", "2h", 0.5, 0.5, 0.3162], ["Fe", "2g", 0, 0, 0.2246], ["Fe", "2g", 0, 0, 0.4083]], "relaxed_in": "r²SCAN", "starting_structure": "a calculated one from the Alexandria database"}, "ground_state": {"method": "r²SCAN", "program": "our DFT code", "energy_above_hull_meV_per_atom": 50, "magnetic_order": "none", "kind_of_order_is_decided_in_this_method": false}, "notes_on_the_results": {"notes": ["Within 1.5 eV of the Fermi level the density of states, per eV and atom and averaged over about 0.1 eV, is highest (2.39) at −1.40 eV. It stays above half of that from −2.38 to −0.93 eV, which reaches beyond those 1.5 eV. Within 1.5 eV of the Fermi level it is lowest (0.42) at +0.15 eV.", "The remaining notes are on the crystal's structure and ground state.", "The magnetic order is undecided, since the lowest states are too close to rank with confidence."]}, "run_times": {"this_property": ["Our DFT code, r²SCAN single point with density of states (10 atoms, 432 k-points, 2,420-point k-mesh for the density of states): 25 s on 16 vCPUs (AMD EPYC)."]}}